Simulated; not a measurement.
{"subject": "Diffusion of Be along the coincidence interface of Cu(111) with Ru(0001)", "series": ["Solutes and the host's own atoms diffusing along the coincidence interface of Cu(111) with Ru(0001), in which the moving element changes", "Diffusion of Be along interfaces of Cu (fcc), in which the liner or cap changes"], "method": "Plane-wave PAW r²SCAN, at a cutoff of 450 eV, with no spin–orbit coupling, zero-point energy, tunnelling or entropy. The periodic cell has 417 sites and one defect, 15.8 Å from its images. Its size is fixed, as are the atoms at its second interface, 14.7 Å away through the Cu and 8.7 Å on the other side. The perfect crystal's cell has 108 sites, and meshes that are about as dense. A learned potential proposed the defect's forms and the hops between them, some of several atoms at once, from 4.5 Å into the Cu, where heights are negative, to 1.0 Å beyond the interface. The guest wasn't tried on the sites of the Ru or inside that, where it may lie lower. An optimiser of ours then relaxed on r²SCAN's forces the forms that might be lowest, and the forms and saddles of the lowest routes, aiming at 0.03 eV/Å, on 2 k-points and with a Gaussian smearing of 0.25 eV. Those runs had no spin. It passed by those of the host's hops that the potential, corrected by the case's DFT results, put about 0.3 eV or more under their route's top. Hops in which atoms pass from site to site in a ring round the cell were left out. Each relaxed hop was traced from end to end, in steps that move no atom by more than about 1 Å, so a short one may have no points but its ends and its top. No frequencies were calculated. Each energy is a single point on 12 k-points, with a search for lower electronic states, extrapolated from a smearing of 0.15 eV. There the program solves a few k-points and interpolates to the rest, and the search's trials take a coarser mesh. The other methods are such single points on r²SCAN's deciding structures, on 12 k-points, scaled to their own volume of Cu: PBEsol (360 eV, lengths × 0.9964) and RPBE (360 eV, lengths × 1.0269). Lengths, charges and moments are r²SCAN's. A route is a chain of hops that carries Be on without end, at least partly along the named direction, and its migration barrier is its highest point over that defect's lowest form. A guest and its vacancy or extra atom travel together, within about half the cell's width, so routes on which they part are left out. Each activation energy counts from the lowest state in its own cell, so where the interface binds the mover it can have a higher one than the crystal and still carry more. An activation energy adds the cost of forming that defect from the lowest state of Be in the same cell, with the host's atoms taken from or given to the perfect crystal.", "known_errors": "In random cases without a gap, a second search, twice as hard and on another potential, changed the easiest direction's value by 0.03 eV on average (2% of the mean value), and by over 0.1 eV in 4 of 32, and the other direction's by 0.02 eV on average (1% of the mean value), and by over 0.1 eV in 3 of 32. In tests, mostly of metals' grain boundaries, a new search in a cell of about twice the area changed the easiest direction's value by 0.15 eV on average (8% of the mean value), and by over 0.1 eV in 7 of 12, and the other direction's by 0.13 eV on average (6% of the mean value), and by over 0.1 eV in 3 of 11. One ordered boundary or interface at 0 K isn't a real one, which is more disordered and has many routes.", "lab_check": "This sort missed its lab check, of activation energies along wires' interfaces. Differences between liners or caps were off by 0.39 eV, or 128% of their measured size. Real liners and caps are often amorphous, and ours are crystals.", "clean_interface": {"method": "r²SCAN", "surface_cells_of_wire_and_partner": [13, 12], "angle_between_their_shortest_lattice_vectors_deg": 16.1, "wire_strain_percent": 0, "partner_principal_strains_percent": [-2.7, -2.7], "wire_thickness_A": 14.7, "partner_thickness_A": 8.7, "wire_atoms_in_a_full_layer": 13, "wire_atoms_added_at_the_interface": 0, "wires_outer_layers": [{"atoms": 13, "spacing_from_the_partners_first_layer_A": 2.29}], "pairs_across_the_interface": {"Cu-Ru": {"shortest_A": 2.47, "within_3.34_A": {"pairs_per_nm2": 58.4, "mean_A": 2.85}}}, "work_of_separation_J_m2": 3.27, "work_of_parting_one_layer_within_the_wire_J_m2": 3.22, "found_by": "learned potentials' searches over translations and the number of the wire's atoms, with the lowest forms relaxed in r²SCAN. The orientation and termination were chosen, and the interface was kept sharp."}, "doubts": ["This cell has three times the area of our usual one for this interface, in which a defect can join its own image, so other movers' values in that one aren't strictly comparable."], "in_the_perfect_crystal": [{"defect": "Be on a site", "searched": {"PET-MAD": {"starts": 5, "forms": 1}, "r²SCAN": {"forms": 1}}, "forms": [{"form": "A", "Be": {"neighbours_A": {"Cu": [2.49, 2.49, 2.49, 2.49, 2.49, 2.49, 2.49, 2.49, 2.5, 2.5, 2.5, 2.5]}, "next_atom_beyond_those_A": 3.58, "Voronoi_volume_A3": 11.0, "from_the_nearest_Cu_site_A": 0.0, "Bader_charge_e": 1.26}, "over_the_lowest_form_eV": {"r²SCAN": 0.0}}], "lowest_form_over_the_lowest_state_of_Be_here_eV": {"r²SCAN": 0.0, "PBEsol": 0.0, "RPBE": 0.0}}, {"defect": "Be in place of Cu, with one Cu vacancy", "searched": {"PET-MAD": {"starts": 20, "forms": 4, "paths": 6}, "r²SCAN": {"forms": 4, "paths": 2}}, "forms": [{"form": "A", "Be": {"neighbours_A": {"Cu": [2.48, 2.48, 2.48, 2.48, 2.48, 2.48, 2.49, 2.49, 2.51, 2.51, 2.51, 2.51]}, "next_atom_beyond_those_A": 3.57, "Voronoi_volume_A3": 10.9, "from_the_nearest_Cu_site_A": 0.02, "Bader_charge_e": 1.27}, "emptiest_Cu_site_before_it_was_emptied": {"neighbours_A": {"Cu": [2.53, 2.53, 2.53, 2.53, 2.53, 2.53, 2.53, 2.53, 2.53, 2.53, 2.53, 2.53]}, "next_atom_beyond_those_A": 3.58, "Voronoi_volume_A3": 11.4}, "nearest_atom_to_that_site_now_A": 2.49, "Be_to_that_A": 3.55, "over_the_lowest_form_eV": {"r²SCAN": 0.0}}, {"form": "B", "Be": {"neighbours_A": {"Cu": [2.49, 2.49, 2.49, 2.49, 2.49, 2.49, 2.5, 2.5, 2.5, 2.5, 2.5, 2.52]}, "next_atom_beyond_those_A": 3.57, "Voronoi_volume_A3": 11.0, "from_the_nearest_Cu_site_A": 0.01}, "emptiest_Cu_site_before_it_was_emptied": {"neighbours_A": {"Cu": [2.53, 2.53, 2.53, 2.53, 2.53, 2.53, 2.53, 2.53, 2.53, 2.53, 2.53, 2.53]}, "next_atom_beyond_those_A": 3.58, "Voronoi_volume_A3": 11.4}, "nearest_atom_to_that_site_now_A": 2.49, "Be_to_that_A": 5.06, "over_the_lowest_form_eV": {"r²SCAN": 0.02}}, {"form": "C", "Be": {"neighbours_A": {"Cu": [2.45, 2.46, 2.46, 2.46, 2.46, 2.48, 2.48, 2.49, 2.49, 2.49, 2.49]}, "next_atom_beyond_those_A": 3.54, "Voronoi_volume_A3": 11.4, "from_the_nearest_Cu_site_A": 0.06}, "emptiest_Cu_site_before_it_was_emptied": {"neighbours_A": {"Cu": [2.53, 2.53, 2.53, 2.53, 2.53, 2.53, 2.53, 2.53, 2.53, 2.53, 2.53, 2.53]}, "next_atom_beyond_those_A": 3.58, "Voronoi_volume_A3": 11.4}, "nearest_atom_to_that_site_now_A": 2.45, "Be_to_that_A": 2.59, "over_the_lowest_form_eV": {"r²SCAN": 0.04}}], "lowest_form_over_the_lowest_state_of_Be_here_eV": {"r²SCAN": 1.15, "PBEsol": 1.24, "RPBE": 0.99}, "main_hops": [{"hop": 1, "between_forms": ["C", "C"], "atoms_that_move_A": [["Be", 2.64]], "Be_at_the_top": {"neighbours_A": {"Cu": [2.23, 2.23, 2.23, 2.23, 2.72, 2.72, 2.72, 2.72]}, "next_atom_beyond_those_A": 3.32, "Voronoi_volume_A3": 13.6, "Bader_charge_e": 1.48}, "top_over_its_two_ends_eV": {"r²SCAN": [0.61, 0.61]}, "top_over_the_lowest_form_eV": {"r²SCAN": 0.65}}, {"hop": 2, "between_forms": ["C", "C"], "atoms_that_move_A": [["Cu", 2.38]], "Cu_at_the_top": {"neighbours_A": {"Be": [2.24], "Cu": [2.31, 2.35, 2.42, 2.6, 2.61, 2.83, 2.83]}, "next_atom_beyond_those_A": 3.14, "Voronoi_volume_A3": 14.2, "Bader_charge_e": -0.2}, "top_over_its_two_ends_eV": {"r²SCAN": [0.61, 0.61]}, "top_over_the_lowest_form_eV": {"r²SCAN": 0.65}}], "lowest_route_in_any_direction": {"hops_in_a_repeat": 4, "repeat_A": 2.53, "highest_hop": 2, "migration_barrier_eV": {"r²SCAN": 0.65, "PBEsol": 0.65, "RPBE": 0.58}}}, {"defect": "Be as an interstitial, or on a site beside an interstitial Cu atom", "searched": {"PET-MAD": {"starts": 46, "forms": 3, "paths": 26}, "r²SCAN": {"forms": 2, "paths": 1}}, "forms": [{"form": "A", "Be": {"neighbours_A": {"Cu": [2.01, 2.01, 2.02, 2.02, 2.02, 2.03]}, "next_atom_beyond_those_A": 3.02, "Voronoi_volume_A3": 8.2, "from_the_nearest_Cu_site_A": 1.74, "Bader_charge_e": 1.42}, "over_the_lowest_form_eV": {"r²SCAN": 0.0}}, {"form": "B", "Be": {"neighbours_A": {"Cu": [1.99, 1.99, 2.0, 2.05, 2.06, 2.07]}, "next_atom_beyond_those_A": 2.79, "Voronoi_volume_A3": 8.2, "from_the_nearest_Cu_site_A": 1.64, "Bader_charge_e": 1.43}, "over_the_lowest_form_eV": {"r²SCAN": 0.0}}], "lowest_form_over_the_lowest_state_of_Be_here_eV": {"r²SCAN": 2.03, "PBEsol": 2.07, "RPBE": 1.68}, "main_hops": [{"hop": 1, "between_forms": ["B", "B"], "atoms_that_move_A": [["Be", 2.3]], "Be_at_the_top": {"neighbours_A": {"Cu": [1.89, 1.89, 2.2, 2.2, 2.2, 2.21]}, "next_atom_beyond_those_A": 2.77, "Voronoi_volume_A3": 8.8, "Bader_charge_e": 1.43}, "top_over_its_two_ends_eV": {"r²SCAN": [0.57, 0.57]}, "top_over_the_lowest_form_eV": {"r²SCAN": 0.57}}], "lowest_route_in_any_direction": {"hops_in_a_repeat": 1, "repeat_A": 2.53, "highest_hop": 1, "migration_barrier_eV": {"r²SCAN": 0.57, "PBEsol": 0.58, "RPBE": 0.51}}}], "at_the_interface": [{"defect": "Be on a site", "searched": {"PET-MAD": {"starts": 26, "forms": 10}, "r²SCAN": {"forms": 6}}, "forms": [{"form": "A", "Be": {"height_A": -1.0, "neighbours_A": {"Cu": [2.32, 2.35, 2.48, 2.53, 2.57, 2.6, 2.61, 2.63, 2.64], "Ru": [2.43, 2.54]}, "next_atom_beyond_those_A": 3.13, "Voronoi_volume_A3": 11.6, "from_the_nearest_Cu_site_A": 0.13, "Bader_charge_e": 1.38}, "over_the_lowest_form_eV": {"r²SCAN": 0.0}}, {"form": "B", "Be": {"height_A": -1.04, "neighbours_A": {"Cu": [2.34, 2.36, 2.37, 2.48, 2.54, 2.59, 2.62, 2.67, 2.7], "Ru": [2.36, 2.71, 2.97]}, "next_atom_beyond_those_A": 3.36, "Voronoi_volume_A3": 11.5, "from_the_nearest_Cu_site_A": 0.12, "Bader_charge_e": 1.38}, "over_the_lowest_form_eV": {"r²SCAN": 0.02}}, {"form": "C", "Be": {"height_A": -0.98, "neighbours_A": {"Cu": [2.31, 2.45, 2.5, 2.52, 2.52, 2.57, 2.63, 2.64, 2.65], "Ru": [2.42, 2.65, 2.74]}, "next_atom_beyond_those_A": 3.59, "Voronoi_volume_A3": 11.6, "from_the_nearest_Cu_site_A": 0.13, "Bader_charge_e": 1.35}, "over_the_lowest_form_eV": {"r²SCAN": 0.04}}], "lowest_form_over_the_lowest_state_of_Be_here_eV": {"r²SCAN": 0.0, "PBEsol": 0.0, "RPBE": 0.0}}, {"defect": "Be in place of Cu, with one Cu vacancy", "searched": {"PET-MAD": {"starts": 280, "forms": 250, "paths": 204}, "r²SCAN": {"forms": 16, "paths": 10, "further_tops_looked_at": 2}}, "forms": [{"form": "A", "Be": {"height_A": -1.02, "neighbours_A": {"Cu": [2.24, 2.25, 2.36, 2.43, 2.45, 2.51, 2.59, 2.78], "Ru": [2.34, 2.67]}, "next_atom_beyond_those_A": 3.11, "Voronoi_volume_A3": 11.1, "from_the_nearest_Cu_site_A": 0.35, "Bader_charge_e": 1.42}, "emptiest_Cu_site_before_it_was_emptied": {"height_A": -1.24, "neighbours_A": {"Cu": [2.44, 2.46, 2.49, 2.51, 2.51, 2.51, 2.53, 2.59, 2.6], "Ru": [2.47]}, "next_atom_beyond_those_A": 3.17, "Voronoi_volume_A3": 12.2}, "nearest_atom_to_that_site_now_A": 2.09, "Be_to_that_A": 2.9, "over_the_lowest_form_eV": {"r²SCAN": 0.0}}, {"form": "B", "Be": {"height_A": -1.0, "neighbours_A": {"Cu": [2.29, 2.36, 2.43, 2.52, 2.56, 2.57, 2.59, 2.64], "Ru": [2.38, 2.58]}, "next_atom_beyond_those_A": 3.05, "Voronoi_volume_A3": 12.0, "from_the_nearest_Cu_site_A": 0.15, "Bader_charge_e": 1.38}, "emptiest_Cu_site_before_it_was_emptied": {"height_A": -1.24, "neighbours_A": {"Cu": [2.44, 2.46, 2.49, 2.51, 2.51, 2.51, 2.53, 2.59, 2.6], "Ru": [2.47]}, "next_atom_beyond_those_A": 3.17, "Voronoi_volume_A3": 12.2}, "nearest_atom_to_that_site_now_A": 2.28, "Be_to_that_A": 2.68, "over_the_lowest_form_eV": {"r²SCAN": 0.07}}, {"form": "C", "Be": {"height_A": -0.98, "neighbours_A": {"Cu": [2.3, 2.33, 2.46, 2.51, 2.56, 2.57, 2.58, 2.62], "Ru": [2.46, 2.47]}, "next_atom_beyond_those_A": 3.06, "Voronoi_volume_A3": 11.9, "from_the_nearest_Cu_site_A": 0.22, "Bader_charge_e": 1.39}, "emptiest_Cu_site_before_it_was_emptied": {"height_A": -1.15, "neighbours_A": {"Cu": [2.44, 2.46, 2.47, 2.48, 2.52, 2.6, 2.6, 2.61, 2.63], "Ru": [2.51, 2.84, 3.04]}, "next_atom_beyond_those_A": 3.45, "Voronoi_volume_A3": 12.2}, "nearest_atom_to_that_site_now_A": 2.23, "Be_to_that_A": 2.78, "over_the_lowest_form_eV": {"r²SCAN": 0.29}}, {"form": "D", "Be": {"height_A": -0.98, "neighbours_A": {"Cu": [2.32, 2.34, 2.36, 2.48, 2.56, 2.56, 2.58, 2.75], "Ru": [2.36, 2.63, 2.91]}, "next_atom_beyond_those_A": 3.3, "Voronoi_volume_A3": 11.9, "from_the_nearest_Cu_site_A": 0.2, "Bader_charge_e": 1.38}, "emptiest_Cu_site_before_it_was_emptied": {"height_A": -1.12, "neighbours_A": {"Cu": [2.41, 2.44, 2.5, 2.53, 2.55, 2.57, 2.59, 2.6, 2.63], "Ru": [2.56, 2.68]}, "next_atom_beyond_those_A": 3.18, "Voronoi_volume_A3": 12.2}, "nearest_atom_to_that_site_now_A": 2.15, "Be_to_that_A": 2.67, "over_the_lowest_form_eV": {"r²SCAN": 0.42}}], "lowest_form_over_the_lowest_state_of_Be_here_eV": {"r²SCAN": 0.73, "PBEsol": 0.82, "RPBE": 0.68}, "main_hops": [{"hop": 1, "between_forms": ["one that isn't listed", "one that isn't listed"], "atoms_that_move_A": [["Cu", 2.17], ["Cu", 0.81]], "Cu_at_the_top": {"height_A": -2.02, "neighbours_A": {"Be": [2.3], "Cu": [2.33, 2.39, 2.42, 2.47, 2.7, 2.71, 2.86], "Ru": [2.72]}, "next_atom_beyond_those_A": 3.21, "Voronoi_volume_A3": 13.5, "Bader_charge_e": -0.15}, "top_over_the_lowest_form_eV": {"r²SCAN": 0.76}}, {"hop": 2, "between_forms": ["A", "one that isn't listed"], "atoms_that_move_A": [["Be", 3.18], ["Cu", 1.17]], "Be_at_the_top": {"height_A": -1.09, "neighbours_A": {"Cu": [2.17, 2.31, 2.34, 2.54, 2.79], "Ru": [2.34, 2.7]}, "next_atom_beyond_those_A": 2.81, "Voronoi_volume_A3": 13.7, "Bader_charge_e": 1.43}, "top_over_the_lowest_form_eV": {"r²SCAN": 0.77}}, {"hop": 3, "between_forms": ["one that isn't listed", "one that isn't listed"], "atoms_that_move_A": [["Be", 2.3]], "Be_at_the_top": {"height_A": -0.87, "neighbours_A": {"Cu": [2.26, 2.3, 2.37, 2.62], "Ru": [2.29, 2.52]}, "next_atom_beyond_those_A": 2.94, "Voronoi_volume_A3": 13.7, "Bader_charge_e": 1.49}, "top_over_the_lowest_form_eV": {"r²SCAN": 0.79}}, {"hop": 4, "between_forms": ["C", "D"], "atoms_that_move_A": [["Be", 2.82]], "Be_at_the_top": {"height_A": -0.9, "neighbours_A": {"Cu": [2.19, 2.22, 2.32], "Ru": [2.32, 2.48]}, "next_atom_beyond_those_A": 2.8, "Voronoi_volume_A3": 13.6, "Bader_charge_e": 1.5}, "top_over_its_two_ends_eV": {"r²SCAN": [0.51, 0.38]}, "top_over_the_lowest_form_eV": {"r²SCAN": 0.8}}], "lowest_route_along_[-101]": {"hops_in_a_repeat": 14, "repeat_A": {"[-101]": 6.32, "[1-21]": 6.57}, "highest_hop": 4, "migration_barrier_eV": {"r²SCAN": 0.8, "PBEsol": 0.81, "RPBE": 0.71}}, "lowest_route_along_[1-21]": {"hops_in_a_repeat": 14, "repeat_A": {"[-101]": 6.32, "[1-21]": 6.57}, "highest_hop": 4, "migration_barrier_eV": {"r²SCAN": 0.8, "PBEsol": 0.81, "RPBE": 0.71}}}, {"defect": "Be as an interstitial, or on a site beside an interstitial Cu atom", "searched": {"PET-MAD": {"starts": 180, "forms": 43, "paths": 122}, "r²SCAN": {"forms": 8, "paths": 5, "further_tops_looked_at": 6}}, "forms": [{"form": "A", "Be": {"height_A": -0.55, "neighbours_A": {"Cu": [2.08, 2.08, 2.08, 2.44], "Ru": [2.3, 2.31, 2.31]}, "next_atom_beyond_those_A": 2.85, "Voronoi_volume_A3": 10.0, "from_the_nearest_Cu_site_A": 1.6, "Bader_charge_e": 1.49}, "over_the_lowest_form_eV": {"r²SCAN": 0.0}}, {"form": "B", "Be": {"height_A": -0.57, "neighbours_A": {"Cu": [2.0, 2.02, 2.14, 2.29, 2.46], "Ru": [2.21, 2.23]}, "next_atom_beyond_those_A": 2.74, "Voronoi_volume_A3": 9.2, "from_the_nearest_Cu_site_A": 1.39, "Bader_charge_e": 1.48}, "over_the_lowest_form_eV": {"r²SCAN": 0.04}}, {"form": "C", "Be": {"height_A": -0.51, "neighbours_A": {"Cu": [1.97, 2.03, 2.23, 2.24], "Ru": [2.17, 2.3, 2.43]}, "next_atom_beyond_those_A": 2.66, "Voronoi_volume_A3": 9.3, "from_the_nearest_Cu_site_A": 1.28, "Bader_charge_e": 1.49}, "over_the_lowest_form_eV": {"r²SCAN": 0.06}}, {"form": "D", "Be": {"height_A": -0.83, "neighbours_A": {"Cu": [2.02, 2.11, 2.23, 2.45, 2.46, 2.48], "Ru": [2.3, 2.5]}, "next_atom_beyond_those_A": 2.73, "Voronoi_volume_A3": 10.1, "from_the_nearest_Cu_site_A": 0.81, "Bader_charge_e": 1.47}, "Cu_atom_farthest_off_a_site": {"height_A": -0.99, "neighbours_A": {"Be": [2.02], "Cu": [2.22, 2.26, 2.32]}, "next_atom_beyond_those_A": 2.59, "Voronoi_volume_A3": 11.1, "from_the_nearest_Cu_site_A": 1.25}, "Be_to_that_A": 2.02, "host_atoms_well_off_their_sites": 3, "over_the_lowest_form_eV": {"r²SCAN": 0.87}}], "lowest_form_over_the_lowest_state_of_Be_here_eV": {"r²SCAN": 1.01, "PBEsol": 1.02, "RPBE": 0.66}, "main_hops": [{"hop": 1, "between_forms": ["D", "B"], "atoms_that_move_A": [["Be", 1.42], ["Cu", 1.38], ["Cu", 1.01]], "Be_at_the_top": {"height_A": -0.83, "neighbours_A": {"Cu": [2.02, 2.11, 2.23, 2.45, 2.46, 2.48], "Ru": [2.3, 2.5]}, "next_atom_beyond_those_A": 2.73, "Voronoi_volume_A3": 10.1, "Bader_charge_e": 1.47}, "top": "Its higher end, as no barrier was found between the two.", "top_over_its_two_ends_eV": {"r²SCAN": [0.0, 0.84]}, "top_over_the_lowest_form_eV": {"r²SCAN": 0.87}}, {"hop": 2, "between_forms": ["B", "D"], "atoms_that_move_A": [["Be", 2.07], ["Cu", 1.28], ["Cu", 0.98], ["Cu", 0.92]], "Be_at_the_top": {"height_A": -0.83, "neighbours_A": {"Cu": [2.02, 2.11, 2.23, 2.45, 2.46, 2.48], "Ru": [2.3, 2.5]}, "next_atom_beyond_those_A": 2.73, "Voronoi_volume_A3": 10.1, "Bader_charge_e": 1.47}, "top": "Its higher end, as no barrier was found between the two.", "top_over_its_two_ends_eV": {"r²SCAN": [0.85, 0.02]}, "top_over_the_lowest_form_eV": {"r²SCAN": 0.89}}], "lowest_route_along_[-101]": {"hops_in_a_repeat": 8, "repeat_A": {"[-101]": 8.85, "[1-21]": 2.19}, "highest_hop": 2, "migration_barrier_eV": {"r²SCAN": 0.89, "PBEsol": 0.92, "RPBE": 0.8}}, "lowest_route_along_[1-21]": {"hops_in_a_repeat": 8, "repeat_A": {"[-101]": 8.85, "[1-21]": 2.19}, "highest_hop": 2, "migration_barrier_eV": {"r²SCAN": 0.89, "PBEsol": 0.92, "RPBE": 0.8}}}], "result": {"in the perfect crystal": {"carried_in_r²SCAN_by": "Be in place of Cu, with one Cu vacancy", "activation_energy_eV": {"r²SCAN": 1.79, "PBEsol": 1.89, "RPBE": 1.57}}, "along [-101]": {"carried_in_r²SCAN_by": "Be in place of Cu, with one Cu vacancy", "activation_energy_eV": {"r²SCAN": 1.53, "PBEsol": 1.63, "RPBE": 1.39}}, "along [1-21]": {"carried_in_r²SCAN_by": "Be in place of Cu, with one Cu vacancy", "activation_energy_eV": {"r²SCAN": 1.53, "PBEsol": 1.63, "RPBE": 1.39}}, "segregation_energy_eV_negative_if_bound": {"r²SCAN": -0.27, "PBEsol": -0.26, "RPBE": -0.23}, "easiest_top_over_the_lowest_state_in_the_perfect_crystal_eV": {"r²SCAN": 1.26, "PBEsol": 1.37, "RPBE": 1.16}, "easiest_direction_less_the_perfect_crystal_eV": {"r²SCAN": -0.26, "PBEsol": -0.26, "RPBE": -0.18}, "agreement": "The methods agree on the sign. In r²SCAN, PBEsol and RPBE the activation energy is lower along the interface. They span 0.08 eV, or 31% of the largest.", "with_the_segregation_energy_counted": {"about": "That difference plus the segregation energy is the change in the activation energy of the flux of Be, while it's dilute and in equilibrium with the perfect crystal. A strongly bound one soon fills its sites, and then gains less.", "easiest_direction_less_the_perfect_crystal_eV": {"r²SCAN": -0.53, "PBEsol": -0.52, "RPBE": -0.42}, "agreement": "The methods agree on the sign. In r²SCAN, PBEsol and RPBE that flux has a lower activation energy along the interface. They span 0.11 eV, or 21% of the largest."}, "log10_rates": {"about": "The common logarithm of (kT/h) exp(−E/kT), per second, with that activation energy as E. The prefactor is assumed, and entropies and correlation are left out, so it may be off by a few powers of ten.", "at_100_C": {"easiest direction": {"r²SCAN": -7.8, "PBEsol": -9.1, "RPBE": -5.9, "spread": 3.2}, "perfect crystal": {"r²SCAN": -11.3, "PBEsol": -12.6, "RPBE": -8.3, "spread": 4.3}}, "at_400_C": {"easiest direction": {"r²SCAN": 1.7, "PBEsol": 0.9, "RPBE": 2.7, "spread": 1.8}, "perfect crystal": {"r²SCAN": -0.3, "PBEsol": -1.0, "RPBE": 1.4, "spread": 2.4}}}}, "structures": {"of": "Be in place of Cu, with one Cu vacancy, at the interface, relaxed in r²SCAN", "cell_A": [[-3.7923, 15.3264, 0.0], [-11.3769, -10.9474, 0.0], [0.0, 0.0, 23.3596]], "interface_at_z_A": 11.68, "symbols": "Ru Ru Ru Ru Ru Ru Ru Ru Ru Ru Ru Ru Ru Ru Ru Ru Ru Ru Ru Ru Ru Ru Ru Ru Ru Ru Ru Ru Ru Ru Ru Ru Ru Ru Ru Ru Cu Cu Cu Cu Cu Cu Cu Cu Cu Cu Cu Cu Cu Cu Cu Cu Cu Cu Cu Cu Cu Cu Cu Cu Cu Cu Cu Cu Cu Cu Cu Cu Cu Cu Cu Cu Cu Cu Cu Ru Ru Ru Ru Ru Ru Ru Ru Ru Ru Ru Ru Ru Ru Ru Ru Ru Ru Ru Ru Ru Ru Ru Ru Ru Ru Ru Ru Ru Ru Ru Ru Ru Ru Ru Ru Ru Ru Ru Ru Ru Ru Ru Ru Ru Ru Ru Ru Ru Ru Ru Ru Ru Ru Ru Ru Ru Ru Ru Ru Ru Ru Ru Ru Ru Ru Ru Ru Ru Ru Ru Ru Ru Ru Ru Ru Ru Ru Ru Ru Ru Ru Ru Ru Ru Ru Ru Ru Ru Ru Ru Ru Ru Ru Ru Ru Ru Ru Ru Ru Ru Ru Ru Ru Ru Ru Ru Ru Cu Cu Cu Cu Cu Cu Cu Cu Cu Cu Cu Cu Cu Cu Cu Cu Cu Cu Cu Cu Cu Cu Cu Cu Cu Cu Cu Cu Cu Cu Cu Cu Cu Cu Cu Cu Cu Cu Cu Cu Cu Cu Cu Cu Cu Cu Cu Cu Cu Cu Cu Cu Cu Cu Cu Cu Cu Cu Cu Cu Cu Cu Cu Cu Cu Cu Cu Cu Cu Cu Cu Cu Cu Cu Cu Cu Cu Cu Cu Cu Cu Cu Cu Cu Cu Cu Cu Cu Cu Cu Cu Cu Cu Cu Cu Cu Cu Cu Cu Cu Cu Cu Cu Cu Cu Cu Cu Cu Cu Cu Cu Cu Cu Cu Cu Cu Cu Cu Cu Cu Cu Cu Cu Cu Cu Cu Cu Cu Cu Cu Cu Cu Cu Cu Cu Cu Cu Cu Cu Cu Cu Cu Cu Cu Cu Cu Cu Cu Cu Cu Cu Cu Cu Cu Cu Cu Cu Cu Cu Cu Cu Cu Cu Cu Cu Cu Cu Cu Cu Cu Cu Cu Cu Cu Cu Cu Cu Cu Cu Cu Cu Cu Cu Cu Cu Cu Cu Cu Cu Cu Cu Cu Cu Cu Cu Cu Cu Cu Cu Cu Cu Cu Cu Cu Cu Cu Cu Cu Cu Cu Cu Cu Cu Cu Cu Cu Cu Cu Cu Cu Cu Cu Cu Cu Cu Cu Cu Cu Cu Cu Cu Cu Be", "lowest_form_A": [[-15.15, 4.38, 19.22], [-3.14, 3.22, 19.2], [-2.56, 0.69, 19.21], [-8.22, 4.76, 19.21], [-5.67, 4.04, 19.2], [-5.11, 1.44, 19.2], [-10.78, 5.44, 19.21], [-7.6, 2.21, 19.21], [-6.98, -0.37, 19.22], [-12.61, 3.62, 19.21], [-10.09, 2.89, 19.21], [-9.49, 0.32, 19.22], [-6.3, 6.56, 19.22], [5.71, 5.42, 19.2], [6.29, 2.88, 19.21], [0.62, 6.95, 19.21], [3.18, 6.23, 19.2], [3.74, 3.63, 19.2], [-1.93, 7.63, 19.21], [1.25, 4.4, 19.21], [1.86, 1.82, 19.22], [-3.76, 5.81, 19.21], [-1.25, 5.08, 19.21], [-0.64, 2.51, 19.22], [-12.62, 13.13, 19.22], [-0.62, 11.98, 19.2], [-0.04, 9.44, 19.21], [-5.7, 13.52, 19.21], [-3.14, 12.8, 19.2], [-2.58, 10.2, 19.2], [-8.25, 14.2, 19.21], [-5.07, 10.97, 19.21], [-4.46, 8.39, 19.22], [-10.09, 12.38, 19.21], [-7.57, 11.64, 19.21], [-6.96, 9.08, 19.22], [-2.05, 1.56, 21.5], [-12.31, 1.55, 21.6], [-13.63, 3.63, 21.5], [-8.44, -0.75, 21.44], [-9.72, 1.51, 21.48], [-11.02, 3.68, 21.46], [-5.84, -0.76, 21.48], [-7.1, 1.33, 21.5], [-8.45, 3.56, 21.46], [-3.31, -0.72, 21.46], [-4.51, 1.46, 21.6], [-5.96, 3.51, 21.6], [-7.22, 5.77, 21.48], [6.8, 3.75, 21.5], [-3.46, 3.74, 21.6], [-4.78, 5.82, 21.5], [0.41, 1.44, 21.44], [-0.87, 3.7, 21.48], [-2.17, 5.87, 21.46], [3.01, 1.43, 21.48], [1.75, 3.52, 21.5], [0.4, 5.75, 21.46], [5.54, 1.46, 21.46], [4.34, 3.64, 21.6], [2.89, 5.7, 21.6], [1.63, 7.96, 21.48], [0.48, 10.32, 21.5], [-9.78, 10.31, 21.6], [-11.1, 12.38, 21.5], [-5.91, 8.01, 21.44], [-7.19, 10.26, 21.48], [-8.49, 12.44, 21.46], [-3.31, 8.0, 21.48], [-4.57, 10.09, 21.5], [-5.92, 12.32, 21.46], [-0.78, 8.03, 21.46], [-1.98, 10.21, 21.6], [-3.43, 12.26, 21.6], [-4.69, 14.53, 21.48], [-1.04, 1.06, 12.81], [-4.25, 4.37, 12.83], [-3.56, 1.82, 12.83], [-9.3, 5.83, 12.71], [-6.77, 5.05, 12.74], [-6.12, 2.51, 12.83], [-5.47, 0.01, 12.83], [-8.68, 3.21, 12.77], [-8.04, 0.7, 12.81], [-7.39, -1.82, 12.81], [-11.22, 4.03, 12.83], [-10.58, 1.44, 12.83], [-6.34, 6.54, 14.92], [-3.18, 3.27, 14.96], [-2.54, 0.71, 14.94], [-8.24, 4.73, 14.86], [-5.7, 4.0, 14.95], [-5.07, 1.45, 14.96], [-10.75, 5.47, 14.89], [-7.6, 2.18, 14.93], [-6.96, -0.38, 14.94], [-12.66, 3.63, 14.95], [-10.13, 2.9, 14.9], [-9.5, 0.34, 14.94], [-1.06, 1.07, 17.1], [-4.22, 4.36, 17.11], [-3.6, 1.8, 17.11], [-9.28, 5.81, 17.06], [-6.76, 5.09, 17.09], [-6.13, 2.55, 17.11], [-5.49, -0.02, 17.1], [-8.65, 3.28, 17.06], [-8.02, 0.72, 17.09], [-13.7, 4.73, 17.1], [-11.16, 4.0, 17.07], [-10.54, 1.44, 17.1], [7.81, 3.25, 12.8], [4.6, 6.56, 12.83], [5.28, 4.01, 12.83], [-0.4, 8.01, 12.84], [2.1, 7.24, 12.83], [2.72, 4.7, 12.84], [3.35, 2.21, 12.83], [0.16, 5.42, 12.84], [0.8, 2.89, 12.82], [1.46, 0.37, 12.82], [-2.36, 6.23, 12.83], [-1.73, 3.64, 12.82], [2.52, 8.73, 14.94], [5.67, 5.45, 14.97], [6.31, 2.89, 14.91], [0.62, 6.91, 14.92], [3.15, 6.18, 14.96], [3.78, 3.64, 14.96], [-1.91, 7.65, 14.92], [1.25, 4.36, 14.94], [1.88, 1.81, 14.95], [-3.81, 5.82, 14.94], [-1.29, 5.09, 14.93], [-0.66, 2.54, 14.94], [7.78, 3.26, 17.1], [4.63, 6.55, 17.12], [5.26, 3.98, 17.11], [-0.43, 8.0, 17.08], [2.1, 7.28, 17.1], [2.72, 4.73, 17.11], [3.36, 2.17, 17.09], [0.2, 5.46, 17.08], [0.83, 2.91, 17.1], [-4.86, 6.92, 17.09], [-2.32, 6.19, 17.08], [-1.7, 3.63, 17.1], [1.49, 9.82, 12.82], [-1.72, 13.12, 12.84], [-1.04, 10.58, 12.83], [-6.72, 14.58, 12.84], [-4.22, 13.81, 12.83], [-3.6, 11.27, 12.83], [-2.95, 8.77, 12.83], [-6.15, 11.99, 12.84], [-5.52, 9.46, 12.82], [-4.86, 6.94, 12.8], [-8.68, 12.8, 12.84], [-8.05, 10.21, 12.83], [-3.8, 15.3, 14.94], [-0.65, 12.02, 14.96], [-0.01, 9.47, 14.94], [-5.7, 13.48, 14.92], [-3.17, 12.75, 14.96], [-2.54, 10.21, 14.96], [-8.23, 14.22, 14.92], [-5.07, 10.93, 14.94], [-4.44, 8.38, 14.94], [-10.13, 12.39, 14.94], [-7.61, 11.66, 14.93], [-6.97, 9.1, 14.94], [1.46, 9.83, 17.1], [-1.69, 13.12, 17.12], [-1.07, 10.56, 17.12], [-6.75, 14.57, 17.08], [-4.23, 13.85, 17.1], [-3.6, 11.3, 17.12], [-2.96, 8.74, 17.1], [-6.12, 12.03, 17.08], [-5.49, 9.47, 17.1], [-11.17, 13.49, 17.1], [-8.64, 12.76, 17.08], [-8.01, 10.2, 17.1], [-0.81, 0.69, 0.18], [-10.95, 0.73, 0.23], [-12.22, 2.94, 0.24], [-7.15, -1.46, 0.18], [-8.44, 0.7, 0.18], [-9.71, 2.91, 0.2], [-10.92, 5.11, 0.2], [-5.87, 0.7, 0.23], [-7.19, 2.86, 0.24], [-8.41, 5.06, 0.2], [-3.31, 0.7, 0.23], [-4.62, 2.9, 0.28], [-5.9, 5.07, 0.23], [-14.71, 4.35, 2.27], [-9.67, -0.04, 2.27], [-10.94, 2.17, 2.29], [-12.19, 4.37, 2.28], [-7.15, -0.02, 2.27], [-8.43, 2.15, 2.28], [-9.67, 4.35, 2.28], [-4.6, -0.02, 2.28], [-5.88, 2.16, 2.31], [-7.14, 4.34, 2.29], [-2.06, -0.04, 2.27], [-3.34, 2.15, 2.3], [-4.61, 4.36, 2.31], [-10.92, 3.62, 4.34], [-5.86, -0.75, 4.34], [-7.14, 1.43, 4.36], [-8.39, 3.62, 4.36], [-3.33, -0.76, 4.33], [-4.6, 1.43, 4.35], [-5.86, 3.62, 4.37], [-7.11, 5.8, 4.36], [-2.06, 1.41, 4.34], [-12.18, 1.42, 4.36], [-13.44, 3.62, 4.35], [-8.39, -0.76, 4.35], [-9.66, 1.42, 4.35], [-9.64, 2.87, 6.41], [-10.91, 5.07, 6.41], [-5.87, 0.71, 6.41], [-7.12, 2.89, 6.43], [-8.36, 5.07, 6.43], [-3.33, 0.68, 6.4], [-4.58, 2.88, 6.42], [-5.82, 5.08, 6.43], [-0.78, 0.68, 6.42], [-10.91, 0.67, 6.42], [-12.16, 2.87, 6.41], [-7.11, -1.48, 6.42], [-8.39, 0.7, 6.44], [-8.36, 2.21, 8.52], [-9.63, 4.34, 8.44], [-4.63, -0.03, 8.44], [-5.85, 2.18, 8.5], [-7.07, 4.37, 8.48], [-2.06, -0.04, 8.45], [-3.33, 2.13, 8.48], [-4.54, 4.32, 8.5], [-14.66, 4.34, 8.5], [-9.64, -0.04, 8.51], [-10.88, 2.11, 8.47], [-12.14, 4.3, 8.47], [-7.13, -0.0, 8.52], [-12.1, 1.38, 10.59], [-9.5, 1.42, 10.56], [-13.36, 3.56, 10.57], [-5.9, -0.9, 10.54], [-10.71, 3.52, 10.47], [-3.43, -0.78, 10.43], [-7.08, 1.5, 10.58], [-4.67, 1.4, 10.57], [-8.36, 4.33, 10.55], [-2.13, 1.44, 10.55], [-5.88, 3.73, 10.58], [-8.37, -0.76, 10.6], [8.03, 2.88, 0.19], [-2.1, 2.92, 0.23], [-3.38, 5.13, 0.24], [1.7, 0.73, 0.18], [0.41, 2.89, 0.18], [-0.86, 5.09, 0.2], [-2.08, 7.29, 0.2], [2.98, 2.89, 0.23], [1.66, 5.04, 0.24], [0.44, 7.25, 0.2], [5.54, 2.89, 0.24], [4.22, 5.08, 0.29], [2.95, 7.26, 0.23], [-5.86, 6.54, 2.28], [-0.82, 2.15, 2.27], [-2.09, 4.35, 2.28], [-3.34, 6.56, 2.28], [1.71, 2.17, 2.28], [0.43, 4.34, 2.28], [-0.81, 6.54, 2.27], [4.25, 2.17, 2.29], [2.97, 4.34, 2.31], [1.71, 6.53, 2.28], [6.79, 2.15, 2.29], [5.51, 4.34, 2.31], [4.24, 6.55, 2.31], [-2.06, 5.8, 4.34], [2.99, 1.43, 4.36], [1.72, 3.61, 4.36], [0.46, 5.8, 4.34], [5.52, 1.42, 4.36], [4.26, 3.61, 4.38], [2.99, 5.81, 4.36], [1.74, 8.0, 4.34], [6.78, 3.6, 4.37], [-3.33, 3.61, 4.36], [-4.59, 5.81, 4.36], [0.46, 1.42, 4.34], [-0.8, 3.6, 4.35], [-0.78, 5.05, 6.4], [-2.06, 7.26, 6.39], [3.0, 2.88, 6.44], [1.75, 5.07, 6.42], [0.49, 7.26, 6.39], [5.54, 2.86, 6.46], [4.27, 5.07, 6.43], [3.02, 7.27, 6.41], [8.06, 2.86, 6.46], [-2.05, 2.85, 6.42], [-3.3, 5.06, 6.41], [1.74, 0.69, 6.42], [0.48, 2.86, 6.43], [0.52, 4.33, 8.48], [-0.76, 6.51, 8.41], [4.29, 2.12, 8.52], [3.03, 4.34, 8.51], [1.8, 6.56, 8.45], [6.82, 2.09, 8.62], [5.53, 4.29, 8.51], [4.31, 6.51, 8.49], [-5.82, 6.52, 8.56], [-0.77, 2.11, 8.51], [-2.02, 4.28, 8.46], [-3.29, 6.49, 8.47], [1.77, 2.13, 8.53], [1.69, 8.11, 10.52], [-3.28, 3.56, 10.59], [-0.63, 3.59, 10.56], [-4.53, 5.74, 10.57], [-1.92, 5.66, 10.47], [3.08, 1.25, 10.55], [1.84, 3.6, 10.58], [4.26, 3.49, 10.58], [0.6, 5.89, 10.45], [6.74, 3.56, 10.58], [3.06, 5.85, 10.58], [0.52, 1.41, 10.6], [1.71, 9.45, 0.18], [-8.42, 9.48, 0.23], [-9.7, 11.7, 0.24], [-4.62, 7.29, 0.18], [-5.91, 9.45, 0.18], [-7.18, 11.66, 0.2], [-8.4, 13.86, 0.19], [-3.34, 9.46, 0.23], [-4.66, 11.61, 0.24], [-5.88, 13.82, 0.19], [-0.78, 9.45, 0.24], [-2.1, 11.65, 0.28], [-3.37, 13.83, 0.23], [-12.18, 13.12, 2.27], [-7.14, 8.72, 2.28], [-8.41, 10.92, 2.28], [-9.66, 13.13, 2.28], [-4.62, 8.73, 2.27], [-5.9, 10.91, 2.28], [-7.14, 13.11, 2.26], [-2.08, 8.73, 2.28], [-3.36, 10.91, 2.3], [-4.61, 13.1, 2.28], [0.46, 8.72, 2.27], [-0.81, 10.91, 2.3], [-2.08, 13.12, 2.3], [-8.39, 12.38, 4.33], [-3.34, 8.0, 4.35], [-4.61, 10.18, 4.35], [-5.86, 12.37, 4.33], [-0.8, 7.99, 4.33], [-2.08, 10.18, 4.35], [-3.33, 12.37, 4.35], [-4.58, 14.56, 4.34], [0.46, 10.17, 4.35], [-9.65, 10.18, 4.36], [-10.91, 12.39, 4.35], [-5.86, 7.99, 4.36], [-7.13, 10.17, 4.34], [-7.12, 11.63, 6.39], [-8.38, 13.83, 6.38], [-3.34, 9.46, 6.41], [-4.59, 11.64, 6.41], [-5.84, 13.83, 6.38], [-0.8, 9.44, 6.4], [-2.06, 11.63, 6.42], [-3.3, 13.83, 6.41], [1.75, 9.45, 6.42], [-8.38, 9.43, 6.42], [-9.63, 11.64, 6.41], [-4.58, 7.26, 6.44], [-5.86, 9.44, 6.43], [-5.83, 10.91, 8.47], [-7.1, 13.09, 8.4], [-2.09, 8.72, 8.44], [-3.32, 10.93, 8.49], [-4.54, 13.13, 8.44], [0.47, 8.72, 8.45], [-0.81, 10.89, 8.49], [-2.03, 13.08, 8.49], [-12.13, 13.11, 8.5], [-7.12, 8.69, 8.52], [-8.36, 10.86, 8.46], [-9.62, 13.08, 8.46], [-4.59, 8.72, 8.51], [-4.63, 14.69, 10.52], [-9.57, 10.1, 10.59], [-6.97, 10.19, 10.56], [-10.86, 12.3, 10.56], [-3.34, 7.85, 10.53], [-8.27, 12.25, 10.46], [-0.88, 7.95, 10.42], [-4.52, 10.22, 10.57], [-2.12, 10.13, 10.57], [-5.76, 12.49, 10.45], [0.4, 10.19, 10.56], [-3.28, 12.45, 10.58], [-5.83, 8.02, 10.6], [-6.96, 6.09, 10.66]], "top_of_the_easiest_route_A": [[-15.15, 4.38, 19.22], [-3.14, 3.22, 19.2], [-2.56, 0.69, 19.21], [-8.22, 4.76, 19.21], [-5.67, 4.04, 19.2], [-5.11, 1.44, 19.2], [-10.78, 5.44, 19.21], [-7.6, 2.21, 19.21], [-6.98, -0.37, 19.22], [-12.61, 3.62, 19.21], [-10.09, 2.89, 19.21], [-9.49, 0.32, 19.22], [-6.3, 6.56, 19.22], [5.71, 5.42, 19.2], [6.29, 2.88, 19.21], [0.62, 6.95, 19.21], [3.18, 6.23, 19.2], [3.74, 3.63, 19.2], [-1.93, 7.63, 19.21], [1.25, 4.4, 19.21], [1.86, 1.82, 19.22], [-3.76, 5.81, 19.21], [-1.25, 5.08, 19.21], [-0.64, 2.51, 19.22], [-12.62, 13.13, 19.22], [-0.62, 11.98, 19.2], [-0.04, 9.44, 19.21], [-5.7, 13.52, 19.21], [-3.14, 12.8, 19.2], [-2.58, 10.2, 19.2], [-8.25, 14.2, 19.21], [-5.07, 10.97, 19.21], [-4.46, 8.39, 19.22], [-10.09, 12.38, 19.21], [-7.57, 11.64, 19.21], [-6.96, 9.08, 19.22], [-2.05, 1.56, 21.5], [-12.31, 1.55, 21.6], [-13.63, 3.63, 21.5], [-8.44, -0.75, 21.44], [-9.72, 1.51, 21.48], [-11.02, 3.68, 21.46], [-5.84, -0.76, 21.48], [-7.1, 1.33, 21.5], [-8.45, 3.56, 21.46], [-3.31, -0.72, 21.46], [-4.51, 1.46, 21.6], [-5.96, 3.51, 21.6], [-7.22, 5.77, 21.48], [6.8, 3.75, 21.5], [-3.46, 3.74, 21.6], [-4.78, 5.82, 21.5], [0.41, 1.44, 21.44], [-0.87, 3.7, 21.48], [-2.17, 5.87, 21.46], [3.01, 1.43, 21.48], [1.75, 3.52, 21.5], [0.4, 5.75, 21.46], [5.54, 1.46, 21.46], [4.34, 3.64, 21.6], [2.89, 5.7, 21.6], [1.63, 7.96, 21.48], [0.48, 10.32, 21.5], [-9.78, 10.31, 21.6], [-11.1, 12.38, 21.5], [-5.91, 8.01, 21.44], [-7.19, 10.26, 21.48], [-8.49, 12.44, 21.46], [-3.31, 8.0, 21.48], [-4.57, 10.09, 21.5], [-5.92, 12.32, 21.46], [-0.78, 8.03, 21.46], [-1.98, 10.21, 21.6], [-3.43, 12.26, 21.6], [-4.69, 14.53, 21.48], [-1.03, 1.06, 12.81], [-4.24, 4.37, 12.83], [-3.56, 1.81, 12.83], [-9.23, 5.82, 12.84], [-6.74, 5.05, 12.83], [-6.12, 2.5, 12.83], [-5.46, 0.01, 12.83], [-8.67, 3.22, 12.84], [-8.04, 0.7, 12.81], [-7.39, -1.82, 12.82], [-11.2, 4.03, 12.84], [-10.58, 1.45, 12.82], [-6.33, 6.54, 14.94], [-3.18, 3.26, 14.96], [-2.54, 0.7, 14.94], [-8.22, 4.72, 14.92], [-5.69, 3.99, 14.96], [-5.06, 1.45, 14.96], [-10.75, 5.46, 14.92], [-7.59, 2.17, 14.94], [-6.96, -0.38, 14.94], [-12.66, 3.63, 14.93], [-10.13, 2.9, 14.92], [-9.5, 0.34, 14.94], [-1.06, 1.07, 17.1], [-4.21, 4.36, 17.12], [-3.59, 1.8, 17.11], [-9.28, 5.81, 17.08], [-6.75, 5.09, 17.1], [-6.12, 2.54, 17.12], [-5.49, -0.02, 17.1], [-8.65, 3.27, 17.08], [-8.02, 0.72, 17.1], [-13.7, 4.72, 17.09], [-11.17, 4.0, 17.07], [-10.54, 1.44, 17.09], [7.81, 3.25, 12.82], [4.6, 6.56, 12.83], [5.28, 4.0, 12.83], [-0.39, 8.01, 12.84], [2.1, 7.24, 12.83], [2.73, 4.69, 12.82], [3.38, 2.18, 12.79], [0.18, 5.41, 12.84], [0.81, 2.89, 12.81], [1.47, 0.35, 12.75], [-2.35, 6.22, 12.84], [-1.73, 3.63, 12.83], [2.52, 8.73, 14.94], [5.67, 5.45, 14.96], [6.31, 2.9, 14.94], [0.63, 6.9, 14.92], [3.15, 6.18, 14.96], [3.78, 3.63, 14.95], [-1.9, 7.65, 14.92], [1.26, 4.35, 14.94], [1.89, 1.8, 14.93], [-3.8, 5.82, 14.94], [-1.28, 5.08, 14.92], [-0.65, 2.52, 14.94], [7.78, 3.26, 17.1], [4.64, 6.55, 17.12], [5.25, 3.98, 17.11], [-0.43, 8.0, 17.08], [2.1, 7.28, 17.1], [2.72, 4.73, 17.11], [3.36, 2.17, 17.09], [0.2, 5.46, 17.08], [0.83, 2.9, 17.1], [-4.85, 6.92, 17.1], [-2.32, 6.19, 17.08], [-1.69, 3.63, 17.1], [1.49, 9.82, 12.82], [-1.72, 13.14, 12.8], [-1.03, 10.57, 12.83], [-6.72, 14.57, 12.84], [-4.24, 13.79, 12.77], [-3.59, 11.26, 12.83], [-2.93, 8.76, 12.83], [-6.15, 11.97, 12.8], [-5.51, 9.45, 12.81], [-4.86, 6.94, 12.82], [-8.69, 12.78, 12.84], [-8.05, 10.2, 12.83], [-3.8, 15.29, 14.93], [-0.66, 12.02, 14.94], [-0.01, 9.47, 14.94], [-5.7, 13.47, 14.94], [-3.17, 12.75, 14.94], [-2.54, 10.21, 14.96], [-8.23, 14.22, 14.92], [-5.07, 10.93, 14.94], [-4.43, 8.38, 14.94], [-10.13, 12.38, 14.94], [-7.61, 11.65, 14.92], [-6.97, 9.1, 14.94], [1.46, 9.83, 17.1], [-1.69, 13.12, 17.11], [-1.07, 10.56, 17.11], [-6.75, 14.57, 17.08], [-4.22, 13.85, 17.09], [-3.6, 11.3, 17.11], [-2.96, 8.74, 17.1], [-6.12, 12.03, 17.08], [-5.49, 9.47, 17.1], [-11.17, 13.48, 17.1], [-8.64, 12.75, 17.08], [-8.01, 10.2, 17.1], [-0.82, 0.7, 0.18], [-10.96, 0.74, 0.23], [-12.24, 2.95, 0.24], [-7.16, -1.45, 0.18], [-8.44, 0.71, 0.18], [-9.72, 2.92, 0.2], [-10.93, 5.11, 0.19], [-5.88, 0.71, 0.23], [-7.19, 2.87, 0.24], [-8.42, 5.07, 0.2], [-3.32, 0.71, 0.24], [-4.63, 2.91, 0.28], [-5.91, 5.08, 0.23], [-14.73, 4.37, 2.27], [-9.68, -0.02, 2.27], [-10.96, 2.18, 2.28], [-12.21, 4.39, 2.28], [-7.16, -0.0, 2.27], [-8.44, 2.17, 2.28], [-9.68, 4.37, 2.26], [-4.61, -0.0, 2.29], [-5.9, 2.18, 2.31], [-7.15, 4.36, 2.28], [-2.08, -0.02, 2.28], [-3.35, 2.18, 2.3], [-4.62, 4.38, 2.3], [-10.94, 3.64, 4.33], [-5.88, -0.73, 4.34], [-7.16, 1.46, 4.35], [-8.41, 3.64, 4.33], [-3.35, -0.74, 4.35], [-4.62, 1.45, 4.36], [-5.88, 3.65, 4.36], [-7.14, 5.84, 4.34], [-2.08, 1.44, 4.36], [-12.2, 1.45, 4.36], [-13.46, 3.65, 4.35], [-8.41, -0.74, 4.34], [-9.68, 1.44, 4.34], [-9.67, 2.91, 6.38], [-10.94, 5.11, 6.38], [-5.89, 0.74, 6.41], [-7.14, 2.93, 6.4], [-8.4, 5.11, 6.39], [-3.34, 0.71, 6.43], [-4.61, 2.91, 6.42], [-5.86, 5.12, 6.42], [-0.81, 0.72, 6.45], [-10.93, 0.7, 6.41], [-12.19, 2.91, 6.41], [-7.13, -1.46, 6.42], [-8.41, 0.72, 6.42], [-8.39, 2.2, 8.46], [-9.67, 4.37, 8.4], [-4.66, 0.02, 8.44], [-5.89, 2.22, 8.48], [-7.11, 4.42, 8.45], [-2.05, -0.02, 8.54], [-3.36, 2.15, 8.5], [-4.59, 4.36, 8.49], [-14.68, 4.4, 8.57], [-9.67, -0.03, 8.5], [-10.91, 2.13, 8.44], [-12.17, 4.35, 8.44], [-7.15, 0.01, 8.5], [-7.24, 5.95, 10.54], [-12.12, 1.4, 10.58], [-9.54, 1.45, 10.54], [-5.97, -0.85, 10.53], [-10.86, 3.5, 10.45], [-3.55, -0.66, 10.46], [-7.11, 1.5, 10.56], [-4.71, 1.47, 10.58], [-8.36, 3.77, 10.45], [-2.14, 1.42, 10.57], [-5.87, 3.72, 10.58], [-8.41, -0.74, 10.6], [8.03, 2.89, 0.18], [-2.11, 2.92, 0.23], [-3.39, 5.15, 0.24], [1.69, 0.74, 0.18], [0.4, 2.9, 0.18], [-0.87, 5.11, 0.19], [-2.08, 7.31, 0.19], [2.97, 2.9, 0.23], [1.65, 5.06, 0.24], [0.43, 7.26, 0.19], [5.53, 2.9, 0.24], [4.22, 5.1, 0.28], [2.94, 7.27, 0.22], [-5.88, 6.57, 2.27], [-0.84, 2.17, 2.27], [-2.11, 4.38, 2.28], [-3.36, 6.59, 2.27], [1.68, 2.19, 2.27], [0.41, 4.36, 2.27], [-0.84, 6.56, 2.26], [4.23, 2.18, 2.28], [2.95, 4.37, 2.3], [1.7, 6.55, 2.28], [6.77, 2.17, 2.28], [5.49, 4.36, 2.3], [4.22, 6.57, 2.3], [-2.1, 5.84, 4.33], [2.96, 1.46, 4.34], [1.68, 3.64, 4.34], [0.43, 5.83, 4.33], [5.5, 1.46, 4.33], [4.22, 3.64, 4.35], [2.96, 5.83, 4.35], [1.71, 8.02, 4.34], [6.76, 3.64, 4.35], [-3.36, 3.64, 4.35], [-4.62, 5.85, 4.35], [0.44, 1.45, 4.35], [-0.84, 3.64, 4.34], [-0.83, 5.1, 6.38], [-2.1, 7.3, 6.38], [2.95, 2.93, 6.41], [1.7, 5.12, 6.4], [0.45, 7.3, 6.38], [5.48, 2.91, 6.41], [4.23, 5.11, 6.42], [2.99, 7.3, 6.41], [8.03, 2.92, 6.43], [-2.09, 2.9, 6.41], [-3.35, 5.11, 6.4], [1.71, 0.74, 6.43], [0.43, 2.92, 6.42], [0.45, 4.4, 8.46], [-0.82, 6.57, 8.4], [4.16, 2.19, 8.45], [2.96, 4.41, 8.49], [1.74, 6.61, 8.44], [6.72, 2.19, 8.47], [5.47, 4.36, 8.49], [4.27, 6.56, 8.49], [-5.87, 6.58, 8.51], [-0.83, 2.18, 8.51], [-2.08, 4.34, 8.44], [-3.36, 6.56, 8.45], [1.69, 2.2, 8.51], [1.66, 8.13, 10.53], [-3.28, 3.59, 10.58], [-0.7, 3.69, 10.54], [-4.59, 5.77, 10.56], [2.79, 1.14, 10.55], [-2.02, 5.75, 10.44], [5.28, 1.41, 10.46], [1.75, 3.69, 10.56], [4.14, 3.61, 10.57], [0.51, 5.97, 10.45], [6.67, 3.65, 10.56], [3.0, 5.9, 10.58], [0.38, 1.51, 10.59], [1.71, 9.46, 0.18], [-8.43, 9.49, 0.23], [-9.7, 11.71, 0.24], [-4.63, 7.31, 0.18], [-5.92, 9.47, 0.18], [-7.19, 11.67, 0.2], [-8.4, 13.87, 0.2], [-3.35, 9.47, 0.23], [-4.67, 11.63, 0.24], [-5.89, 13.83, 0.2], [-0.79, 9.47, 0.24], [-2.11, 11.66, 0.29], [-3.38, 13.84, 0.23], [-12.2, 13.13, 2.27], [-7.16, 8.74, 2.28], [-8.43, 10.94, 2.28], [-9.68, 13.15, 2.28], [-4.64, 8.76, 2.27], [-5.91, 10.93, 2.28], [-7.15, 13.13, 2.27], [-2.09, 8.76, 2.28], [-3.37, 10.94, 2.31], [-4.63, 13.12, 2.29], [0.45, 8.74, 2.27], [-0.83, 10.93, 2.3], [-2.1, 13.14, 2.31], [-8.41, 12.4, 4.34], [-3.36, 8.04, 4.34], [-4.64, 10.22, 4.36], [-5.89, 12.4, 4.35], [-0.83, 8.02, 4.33], [-2.1, 10.22, 4.36], [-3.35, 12.41, 4.37], [-4.61, 14.59, 4.36], [0.44, 10.2, 4.34], [-9.68, 10.21, 4.36], [-10.93, 12.41, 4.35], [-5.89, 8.03, 4.36], [-7.16, 10.21, 4.36], [-7.14, 11.68, 6.42], [-8.4, 13.86, 6.4], [-3.37, 9.51, 6.42], [-4.62, 11.69, 6.43], [-5.85, 13.87, 6.42], [-0.83, 9.48, 6.41], [-2.08, 11.69, 6.44], [-3.31, 13.89, 6.44], [1.72, 9.47, 6.42], [-8.42, 9.47, 6.42], [-9.66, 11.67, 6.41], [-4.62, 7.32, 6.42], [-5.9, 9.5, 6.45], [-5.86, 11.03, 8.52], [-7.09, 13.17, 8.44], [-2.14, 8.76, 8.44], [-3.34, 10.98, 8.5], [-4.51, 13.19, 8.48], [0.43, 8.76, 8.45], [-0.84, 10.93, 8.49], [-2.03, 13.17, 8.55], [-12.16, 13.14, 8.5], [-7.15, 8.75, 8.52], [-8.38, 10.91, 8.47], [-9.63, 13.11, 8.47], [-4.64, 8.8, 8.52], [-9.58, 10.18, 10.58], [-6.99, 10.22, 10.56], [-10.87, 12.33, 10.56], [-3.42, 7.9, 10.53], [-8.19, 12.33, 10.47], [-0.95, 8.01, 10.43], [-4.58, 10.3, 10.58], [-2.16, 10.17, 10.58], [-5.64, 12.96, 10.57], [0.37, 10.21, 10.56], [-3.23, 12.46, 10.6], [-5.89, 8.02, 10.6], [-14.8, 3.71, 10.78]]}, "run_times": ["search for forms and paths on the learned potential PET-MAD, 9 runs (107 to 417 atoms): 2 to 859 s each on 8 vCPUs (AMD EPYC, Intel Xeon).", "search for forms and paths on the learned potential PET-MAD, 2 runs (416 to 418 atoms): 5,225 to 5,587 s each on 60 vCPUs (AMD EPYC).", "force constants on the learned potential PET-MAD, from which DFT's optimiser starts, 22 runs (416 to 418 atoms): 66 to 310 s each on 32 vCPUs (AMD EPYC, Intel Xeon).", "r²SCAN relaxations of forms, paths and saddles in the DFT code, 27 runs (416 to 418 atoms): 23 to 328 s each on one H100.", "search for forms and paths on the learned potential PET-MAD, 15 runs (416 to 418 atoms): 2 to 1,216 s each on 32 vCPUs (AMD EPYC, Intel Xeon).", "r²SCAN single point, with a search for lower electronic states, in the DFT code, 26 runs (107 to 418 atoms): 33 to 313 s each on one H100.", "PBEsol stresses of the perfect crystal, for its lattice, in the DFT code (1 atoms): 4 s on 16 vCPUs (AMD EPYC).", "PBEsol single point, with a search for lower electronic states, in the DFT code, 10 runs (416 to 418 atoms): 60 to 87 s each on one H100.", "RPBE stresses of the perfect crystal, for its lattice, in the DFT code (1 atoms): 5 s on 16 vCPUs (AMD EPYC).", "RPBE single point, with a search for lower electronic states, in the DFT code, 10 runs (416 to 418 atoms): 81 to 99 s each on one H100.", "r²SCAN relaxations of forms, paths and saddles in the DFT code, 9 runs (107 to 109 atoms): 183 to 1,012 s each on 8 vCPUs (AMD EPYC 9755).", "PBEsol single point, with a search for lower electronic states, in the DFT code, 9 runs (107 to 109 atoms): 311 to 701 s each on 8 vCPUs (AMD EPYC, AMD EPYC 9755).", "RPBE single point, with a search for lower electronic states, in the DFT code, 9 runs (107 to 109 atoms): 339 to 714 s each on 8 vCPUs (AMD EPYC, AMD EPYC 9755).", "r²SCAN single point, with a search for lower electronic states, in the DFT code (108 atoms): 371 s on 16 vCPUs (AMD EPYC)."]}